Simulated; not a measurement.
{"compound": "Si12H12O18", "formula": "H12O18Si12", "g_per_mol": 637.1, "smiles": "O1[SiH]2O[SiH]3O[SiH]4O[SiH]1O[SiH]1O[SiH](O2)O[SiH]2O[SiH]5O[SiH](O[SiH](O2)O3)O[SiH](O[SiH](O5)O1)O4", "crystal": "The start is a measured structure (Törnroos et al., 1995, doi:10.1107/S0108768194013558; COD 2101278). As it's used here, it's in Pbca and is made of molecules, with 8 H12O18Si12 in a primitive cell.", "method": "Plane-wave PAW DFT in VASP 6.6.1, at 520 eV, without spin–orbit coupling. rev-vdW-DF2 relaxed the crystal, with its cell and in its starting symmetry unless a mode at Γ proved clearly unstable, and the free molecule. r²SCAN-D4, r²SCAN+rVV10 and, in all but the dearest crystals, PBE0-D4 are single points on those structures. The compound is taken to stay this crystal and to evaporate whole: melting, other crystal forms, the loss of a ligand and decomposition weren't calculated, so a value doesn't show that it can be sublimed. Each molecule is in a cube that keeps it over 9 Å from its images, with a dipole correction. The crystal's k-mesh is 1×1×1 for its energies, in a primitive cell of 14.3×15.1×20.9 Å, and repeats over at least 10.5 Å for its relaxation. PBE0's exact exchange is cut off at 7 Å in both phases. No larger or smaller molecule was tried in the vapour. Its vibrations weren't calculated, so it has no vapour pressure, and the crystal's stability is untested.", "known_errors": ["In a check against measurements, rev-vdW-DF2 met our marks for enthalpies and temperatures, but missed our mark for changes between like compounds. They're mostly halides, carbonyls, cyclopentadienyls and β-diketonates, with no amide or alkoxide. Some vibrations, single points and gases' shapes were redone after its first scores.", "On 69 measured crystals the enthalpy's mean error was 13% in rev-vdW-DF2, 13% in r²SCAN-D4, 19% in r²SCAN+rVV10 and 11% in PBE0-D4, with biases of +8%, +3%, +17% and +3%. Part of that is the measurements', as two of one compound differ by 13% on average, in the 39 that have several. In rev-vdW-DF2 the change between 92 like pairs was off by 14 kJ/mol (81% of its mean size), with the right sign in 40 of the 53 changes of 10 kJ/mol or more.", "On 29, the kelvins at which a measured pressure is reached were off by 8%, 12%, 8% and 12%, in that order of methods, and the pressures by a mean 1.0, 1.6, 1.0 and 1.7 powers of ten. For the 16 metal-organics, hypothetical packings included, log10 of the calculated pressure over the measured one averaged +1.2, +1.9, +0.1 and +2.4, and 9 M(acac)3's entropies of sublimation were 12 to 20% too high, which r²SCAN+rVV10's high enthalpies offset.", "Hypothetical packings were off by 24% in 25 enthalpies and 15% in 6 temperatures, in rev-vdW-DF2. The worst temperature, ZrBr4's, was off by -44%.", "A second DFT program, our DFT code, repeated 44 early crystals' static energies on the same structures. It differed by a mean 1.5% in r²SCAN+rVV10, but was always lower in rev-vdW-DF2: by 4 to 7% for compounds with carbon, and by up to 18% for halides.", "In small crystals, 680 eV (six tested) or finer grids (five) moved the static energies by 0.6% at most. Another 3 Å on the least vacuum and the mesh's least repeat (eleven) moved them by up to 0.3%, or 2% in SbI3. A larger cell for the vibrations moved six crystals' entropies by up to 1.6%, and their lowest optical modes by up to 7%, but in 39 whose first cell had forces of over 0.04 eV/Å it moved the entropy by up to 6%, and in 17 of those a low mode by 10 to 58%. ", "For a random 30 early molecules of over 35 atoms, a longer search of the gas's shapes, from another seed, gained at most 0.6 kJ/mol (0.3% of the static energy). "], "spin": {"net_unpaired_electrons": "0", "about": "No other spin of the crystal's own molecule was calculated."}, "sublimation": [{"change": "Si12H12O18, crystal → Si12H12O18, gas", "static_energy_kJ_per_mol": {"rev-vdW-DF2": 138.4, "r²SCAN-D4": 145.2, "r²SCAN+rVV10": 147.6, "PBE0-D4": 171.4, "range": "33.0 kJ/mol, 22% of their mean size"}, "enthalpy_at_298_K_kJ_per_mol_guessed_as_2RT_less": {"rev-vdW-DF2": 133.4, "r²SCAN-D4": 140.3, "r²SCAN+rVV10": 142.6, "PBE0-D4": 166.5, "range": "33.1 kJ/mol, 23% of their mean size"}}], "parts_of_the_first_static_energy_kJ_per_mol": {"parting_the_rigid_molecules_in_rev-vdW-DF2": 144.5, "their_relaxing_in_the_gas_in_rev-vdW-DF2": -6.1, "the_D4_term_of_r²SCAN-D4": 109.7, "the_D4_term_of_PBE0-D4": 200.7}, "in_rev-vdW-DF2": {"mean_bonds_Å": {"measured": {"Si–O": 1.601}, "relaxed_crystal": {"Si–O": 1.633}, "gas": {"Si–O": 1.633}}, "crystal": {"density_g_per_cm3": 1.866, "short_contacts_between_molecules_Å": {"Si···Si": 3.94, "Si···H": 3.05, "Si···O": 3.35}, "space_group": "Pbca", "hall_symbol": "-P 2ac 2ab", "cell_Å_and_degrees": [14.346, 20.939, 15.103, 90.0, 90.0, 90.0], "fractional_sites": "Si 0.6263 0.7283 0.7208; Si 0.7701 0.0366 0.5714; Si 0.7062 0.9706 0.3943; Si 0.8364 0.7185 0.6760; Si 0.6698 0.8684 0.7827; Si 0.5809 0.7586 0.5229; Si 0.5922 0.9864 0.6703; Si 0.5430 0.9054 0.5007; Si 0.9423 0.9384 0.5828; Si 0.8801 0.8781 0.4000; Si 0.8870 0.8488 0.7438; Si 0.7899 0.7474 0.4730; O 0.7303 0.0229 0.4716; O 0.7358 0.7054 0.7237; O 0.6173 0.8023 0.7543; O 0.5879 0.7227 0.6188; O 0.6876 0.0245 0.6439; O 0.6236 0.9227 0.4281; O 0.8569 0.9893 0.5943; O 0.7992 0.9290 0.3714; O 0.8961 0.7710 0.7330; O 0.8191 0.7484 0.5773; O 0.5426 0.9577 0.5809; O 0.9377 0.9045 0.4857; O 0.7766 0.8680 0.7452; O 0.6762 0.7482 0.4651; O 0.6157 0.9287 0.7385; O 0.5653 0.8348 0.5415; O 0.9355 0.8837 0.6590; O 0.8327 0.8096 0.4238; H 0.5719 0.6854 0.7783; H 0.8005 0.1039 0.5768; H 0.6762 0.0046 0.3137; H 0.8895 0.6584 0.6716; H 0.6676 0.8759 0.8797; H 0.5030 0.7312 0.4718; H 0.5263 0.0308 0.7130; H 0.4505 0.9049 0.4583; H 0.0324 0.9716 0.5909; H 0.9449 0.8709 0.3253; H 0.9335 0.8685 0.8261; H 0.8258 0.6890 0.4299"}, "gas": {"Si12H12O18": {"search": "The learned potential OrbMol-v2 relaxed 8 shaken starts, with any groups turned, and no other isomer tried. DFT relaxed the shape that it has in the crystal's start, and the potential's lowest. They ended within 0.3 kJ/mol.", "dipole_D": 0.11, "structure_Å": "Si -1.530 1.935 2.861; Si 3.048 -1.053 -1.586; Si 0.742 -0.022 -3.516; Si -2.520 -1.068 2.440; Si 1.456 0.988 2.655; Si -1.949 2.511 -0.196; Si 2.950 1.697 -0.028; Si 0.670 2.718 -1.937; Si 1.069 -3.162 -0.347; Si -1.239 -2.130 -2.279; Si 0.486 -2.030 2.482; Si -3.167 -0.396 -0.575; O 2.133 -0.563 -2.848; O -2.245 0.467 2.931; O 0.085 1.776 3.056; O -1.860 2.646 1.428; O 3.151 0.139 -0.476; O 0.321 1.406 -2.846; O 2.393 -2.377 -0.892; O -0.458 -1.101 -3.279; O -1.144 -1.941 2.530; O -3.083 -1.074 0.907; O 2.089 2.501 -1.159; O -0.272 -2.509 -1.016; O 1.107 -0.543 2.203; O -2.254 0.960 -0.610; O 2.163 1.747 1.399; O -0.523 2.948 -0.849; O 0.954 -3.020 1.274; O -2.594 -1.433 -1.696; H -2.057 2.781 3.943; H 4.392 -1.399 -2.077; H 0.942 0.145 -4.965; H -3.529 -1.680 3.318; H 2.360 0.996 3.820; H -3.018 3.403 -0.683; H 4.262 2.352 0.113; H 0.786 3.908 -2.797; H 1.189 -4.591 -0.686; H -1.619 -3.335 -3.037; H 0.984 -2.581 3.756; H -4.574 -0.094 -0.897"}}}, "run_times": ["r²SCAN single point on a molecule, to choose its spin, in VASP (42 atoms): 59 s on 16 vCPUs (Intel Xeon).", "rev-vdW-DF2 relaxation of a crystal and its cell in VASP, 2 runs (336 atoms): 1,913 to 11,084 s each on 32 vCPUs (AMD EPYC, Intel Xeon).", "single points on a crystal, up to r²SCAN+rVV10, in VASP (336 atoms): 1,943 s on 32 vCPUs (AMD EPYC).", "single points on a crystal, up to PBE0, in VASP (336 atoms): 5,863 s on 32 vCPUs (AMD EPYC).", "rev-vdW-DF2 single point on a molecule in its crystal's shape, in VASP (42 atoms): 194 s on 16 vCPUs (Intel Xeon).", "a search of a molecule's shapes, with the learned potential OrbMol-v2 (42 atoms): 26 s on 8 vCPUs (Intel Xeon).", "rev-vdW-DF2 relaxation of a molecule in VASP, 2 runs (42 atoms): 765 to 2,536 s each on 16 vCPUs (AMD EPYC).", "single points on a molecule, up to r²SCAN+rVV10, in VASP (42 atoms): 1,116 s on 16 vCPUs (AMD EPYC).", "single points on a molecule, up to PBE0, in VASP (42 atoms): 1,681 s on 16 vCPUs (AMD EPYC)."]}